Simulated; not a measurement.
{"formula": "Pb2ZrTiO6", "space_group": "R3m", "property": "a dopant's or impurity's charge states, levels and formation energy", "of": {"defect": "Ru on Zr's site"}, "series": ["Guests on Zr's site in Pb2ZrTiO6 (R3m)", "Ru on Zr's site in different crystals"], "results": {"r²SCAN": {"method": {"name": "r²SCAN supercell at one k-point, searched from several starting structures in PBEsol, corrected for its size, and set against HSE06's band edges, with the energies of the states that are stable or nearly so from a larger supercell of 130 atoms", "program": "VASP 6.6.1 for the supercells and the alignment of the band edges, and our DFT code for the host's permittivities, gap in HSE06 and competing phases, with our own scripts for the search, the relaxations and the size correction", "known_error": "As it's run here, against 33 measured levels of 4d and 5d metals on a site (21 in Si or Ge), this method was 0.18 eV off on average, or 14% of the gap (35% at worst), and mostly too high, where guessing mid-gap is 26% off. Any that it didn't find in the gap (5) count as at its edge. That passed our mark. The tests of the method as it's run here weren't blind: the calculation, and our rules for which values count, were refined after results on those cases had been seen, though nothing was fitted to them. Formation energies were checked only for 8 interstitial 3d metals in Si, and were 0.43 eV (16%) from measured ones on average, and mostly too low.", "formation_energies": "They are VASP's, all lowered by 0.17 eV, which is our DFT code's difference from it on single points at a charge of 0, each with its own elements. That is because VASP's PAW files here are lighter."}, "values": {"host_band_gap_in_HSE06_eV": 3.88, "stable_charges": [4, 3, 2, 1, 0, -1, -2, -4], "transition_levels": [{"charges": "+4/+3", "above_valence_band_eV": 0.46, "below_conduction_band_eV": 3.42}, {"charges": "+3/+2", "above_valence_band_eV": 0.51, "below_conduction_band_eV": 3.37}, {"charges": "+2/+1", "above_valence_band_eV": 0.59, "below_conduction_band_eV": 3.29}, {"charges": "+1/0", "above_valence_band_eV": 1.82, "below_conduction_band_eV": 2.06}, {"charges": "0/-1", "above_valence_band_eV": 2.17, "below_conduction_band_eV": 1.71}, {"charges": "-1/-2", "above_valence_band_eV": 2.38, "below_conduction_band_eV": 1.5}, {"charges": "-2/-4", "above_valence_band_eV": 3.86, "below_conduction_band_eV": 0.02}], "formation_energy_with_fermi_level_at_valence_band_top_eV": {"+4": -3.02, "+3": -2.56, "+2": -2.05, "+1": -1.46, "0": 0.36, "-1": 2.52, "-2": 4.9, "-3": 9.06, "-4": 12.62}, "formation_energy_with_fermi_level_in_mid_gap_eV": 0.36, "growth_for_these_energies": {"favours_the_defect": "most", "chemical_potentials_from_elements_at_0_K_eV": {"Ru": 0.0, "Zr": -7.58}, "in_equilibrium_with": ["the phases into which the crystal would decompose, in its place", "elemental Ru", "solid PbO from the Materials Project", "solid Pb₄Ru₄O₁₃ from the Materials Project", "solid ZrO₂ from the Materials Project"]}, "unpaired_electrons": {"+4": 0, "+3": 1, "+2": 2, "+1": 3, "0": 2, "-1": 1, "-2": 0, "-4": 0}, "capture_of_a_carrier": {"charge_before": 1, "captures": "electron", "zero_phonon_line_eV": 2.06, "relaxation_energy_eV": 0.62, "mean_phonon_energy_meV": 69, "huang_rhys_factor": 9.0, "classical_barrier_to_nonradiative_capture_eV": 0.83, "emission_peak_if_radiative_eV": 1.44, "emission_width_at_300_K_eV": 0.53}}, "bader_charges": {"method": "Bader's partition of r²SCAN's density in our DFT code, on VASP's structures and spins, in units of e. They are usually much smaller than formal charges.", "by_the_cell's_charge": {"+4": {"guest": 2.36, "atom_that_it_replaces": 2.64, "nearest_neighbours": [{"element": "O", "count": 6, "mean_charge": -1.0, "in_the_perfect_crystal": -1.3}]}, "+3": {"guest": 2.29, "atom_that_it_replaces": 2.64, "nearest_neighbours": [{"element": "O", "count": 6, "mean_charge": -1.04, "in_the_perfect_crystal": -1.3}]}, "+2": {"guest": 2.21, "atom_that_it_replaces": 2.64, "nearest_neighbours": [{"element": "O", "count": 6, "mean_charge": -1.09, "in_the_perfect_crystal": -1.3}]}, "+1": {"guest": 2.1, "atom_that_it_replaces": 2.64, "nearest_neighbours": [{"element": "O", "count": 6, "mean_charge": -1.15, "in_the_perfect_crystal": -1.3}]}, "0": {"guest": 1.85, "atom_that_it_replaces": 2.64, "nearest_neighbours": [{"element": "O", "count": 6, "mean_charge": -1.18, "in_the_perfect_crystal": -1.3}]}, "−1": {"guest": 1.56, "atom_that_it_replaces": 2.64, "nearest_neighbours": [{"element": "O", "count": 6, "mean_charge": -1.21, "in_the_perfect_crystal": -1.3}]}, "−2": {"guest": 1.25, "atom_that_it_replaces": 2.64, "nearest_neighbours": [{"element": "O", "count": 6, "mean_charge": -1.23, "in_the_perfect_crystal": -1.3}]}, "−4": {"guest": 0.66, "atom_that_it_replaces": 2.64, "nearest_neighbours": [{"element": "O", "count": 4, "mean_charge": -1.22, "in_the_perfect_crystal": -1.3}]}}}, "second_code": {"method": "Our DFT code repeated the stable states in r²SCAN as single points on VASP's structures and spins, with its own PAW files and its own energies of the elements. It then searched each for a lower electronic state, with the spin free and the atoms held. The structures, the band edges, any change in a larger supercell and any hydrogen-like estimate are taken from the first calculation, so those aren't checked.", "levels_above_valence_band": {"(+4/+3)": {"VASP_eV": 0.46, "dft_eV": 0.49, "difference_as_percent_of_the_gap": 0.7}, "(+3/+2)": {"VASP_eV": 0.51, "dft_eV": 0.52, "difference_as_percent_of_the_gap": 0.3}, "(+2/+1)": {"VASP_eV": 0.59, "dft_eV": 0.63, "difference_as_percent_of_the_gap": 1.0}, "(+1/0)": {"VASP_eV": 1.82, "dft_eV": 1.81, "difference_as_percent_of_the_gap": -0.1}, "(0/−1)": {"VASP_eV": 2.17, "dft_eV": 2.2, "difference_as_percent_of_the_gap": 1.0}, "(−1/−2)": {"VASP_eV": 2.38, "dft_eV": 2.4, "difference_as_percent_of_the_gap": 0.6}, "(−2/−4)": {"VASP_eV": 3.86, "dft_eV": 3.87, "difference_as_percent_of_the_gap": 0.2}}, "formation_energy_from_the_elements_in_mid_gap": {"VASP_eV": 8.1, "dft_eV": 7.94, "difference_as_percent": -2.0}, "search_by_charge": {"+4": "It found no state more than 0.05 eV lower.", "+3": "It found no state more than 0.05 eV lower.", "+2": "It found no state more than 0.05 eV lower.", "+1": "It found no state more than 0.05 eV lower.", "0": "It found no state more than 0.05 eV lower.", "−1": "It found no state more than 0.05 eV lower.", "−2": "It found no state more than 0.05 eV lower.", "−4": "It found no state more than 0.05 eV lower."}}, "g0w0": {"method": "Our DFT code ran G₀W₀ from r²SCAN, without spin–orbit coupling, on the host's own cell, with a k-mesh of 4×4×4, and on the defect's closed shells, with the supercell's 60 sites and one k-point. A closed shell's quasiparticle gives the level with the atoms held, and our own code corrects that for the cell's size, taking its charge as a point. VASP's energy of the relaxation that follows is added where an electron leaves, and subtracted where one arrives. A level that takes several electrons at once is the mean of its steps. These levels weren't converged in the cell's size or checked against measurements, and a d or f level can depend strongly on the functional from which G₀W₀ starts.", "host's_gap_eV": 4.11, "levels": {"(+4/+3)": {"r²SCAN's_level_as_percent_of_HSE06's_gap": 12, "G₀W₀'s_level_above_its_valence_band_eV": 0.54, "as_percent_of_its_gap": 13, "steps": [{"from_charge": 4, "to_charge": 3, "G₀W₀'s_level_with_the_atoms_held_eV": 1.2, "r²SCAN's_relaxation_energy_eV": 0.35, "change_in_a_larger_supercell_eV": -0.31}]}, "(−1/−2)": {"r²SCAN's_level_as_percent_of_HSE06's_gap": 61, "G₀W₀'s_level_above_its_valence_band_eV": 2.65, "as_percent_of_its_gap": 65, "steps": [{"from_charge": -2, "to_charge": -1, "G₀W₀'s_level_with_the_atoms_held_eV": 2.17, "r²SCAN's_relaxation_energy_eV": 0.62, "change_in_a_larger_supercell_eV": -0.14}]}}}}, "HSE06": {"method": {"name": "HSE06 supercell at one k-point, with the atoms relaxed from where r²SCAN left them after a search in PBEsol, and also from where the other hybrid did, and corrected for its size, with r²SCAN's changes of energy in a larger supercell of 130 atoms", "program": "Our DFT code, after the semilocal runs in VASP 6.6.1, with our own scripts for the search, the relaxations and the size correction", "known_error": "As it's run here, against 33 measured levels of 4d and 5d metals on a site (21 in Si or Ge), this method was 0.12 eV off on average, or 10% of the gap (32% at worst), and mostly too high, where guessing mid-gap is 26% off. Any that it didn't find in the gap (6) count as at its edge. That passed our mark. The tests of the method as it's run here weren't blind: the calculation, and our rules for which values count, were refined after results on those cases had been seen, though nothing was fitted to them."}, "values": {"host_band_gap_eV": 3.92, "stable_charges": [3, 2, 1, 0, -1, -2], "transition_levels": [{"charges": "+3/+2", "above_valence_band_eV": 0.25, "below_conduction_band_eV": 3.67}, {"charges": "+2/+1", "above_valence_band_eV": 0.35, "below_conduction_band_eV": 3.57}, {"charges": "+1/0", "above_valence_band_eV": 1.55, "below_conduction_band_eV": 2.37}, {"charges": "0/-1", "above_valence_band_eV": 2.05, "below_conduction_band_eV": 1.86}, {"charges": "-1/-2", "above_valence_band_eV": 2.35, "below_conduction_band_eV": 1.57}], "capture_of_a_carrier": {"charge_before": -1, "captures": "hole", "zero_phonon_line_eV": 2.05, "relaxation_energy_eV": 0.89, "mean_phonon_energy_meV": 68, "huang_rhys_factor": null, "classical_barrier_to_nonradiative_capture_eV": 0.38, "emission_peak_if_radiative_eV": 1.17, "emission_width_at_300_K_eV": 0.62}}}, "DD-RSH-CAM": {"method": {"name": "DD-RSH-CAM supercell at one k-point, with the atoms relaxed from where r²SCAN left them after a search in PBEsol, and also from where the other hybrid did, and corrected for its size, with r²SCAN's changes of energy in a larger supercell of 130 atoms", "program": "Our DFT code, after the semilocal runs in VASP 6.6.1, with our own scripts for the search, the relaxations and the size correction", "known_error": "As it's run here, against 31 measured levels of 4d and 5d metals on a site (21 in Si or Ge), this method was 0.17 eV off on average, or 13% of the gap (32% at worst), and mostly too high, where guessing mid-gap is 25% off. Any that it didn't find in the gap (6) count as at its edge. That passed our mark. It gave no value for 2 more. The tests of the method as it's run here weren't blind: the calculation, and our rules for which values count, were refined after results on those cases had been seen, though nothing was fitted to them."}, "values": {"host_band_gap_eV": 4.42, "stable_charges": [4, 2, 1, 0, -1, -2, -4], "further_charges_may_be_stable": true, "transition_levels": [{"charges": "+4/+2", "above_valence_band_eV": 0.13, "below_conduction_band_eV": 4.29}, {"charges": "+2/+1", "above_valence_band_eV": 0.41, "below_conduction_band_eV": 4.0}, {"charges": "+1/0", "above_valence_band_eV": 1.74, "below_conduction_band_eV": 2.68}, {"charges": "0/-1", "above_valence_band_eV": 2.23, "below_conduction_band_eV": 2.18}, {"charges": "-1/-2", "above_valence_band_eV": 2.5, "below_conduction_band_eV": 1.92}, {"charges": "-2/-4", "above_valence_band_eV": 4.4, "below_conduction_band_eV": 0.01}], "capture_of_a_carrier": {"charge_before": -1, "captures": "hole", "zero_phonon_line_eV": 2.23, "relaxation_energy_eV": 0.94, "mean_phonon_energy_meV": 69, "huang_rhys_factor": null, "classical_barrier_to_nonradiative_capture_eV": 0.44, "emission_peak_if_radiative_eV": 1.29, "emission_width_at_300_K_eV": 0.64}}}}, "agreement": "The functionals r²SCAN, HSE06 and DD-RSH-CAM agree that this defect can turn positive (a donor level) or negative (an acceptor level), but not on its charges: in r²SCAN it is stable at a charge of +4, +3, +2, +1, 0, −1, −2 and −4; in HSE06 at +3, +2, +1, 0, −1 and −2; in DD-RSH-CAM at +4, +2, +1, 0, −1, −2 and −4. A level counts here however deep it is, and needn't dope the crystal. Further charges may be stable in DD-RSH-CAM. Of the levels that can be compared, (+1/0) differs most: r²SCAN, HSE06 and DD-RSH-CAM put it 47%, 40% and 39% of the way up their gaps, and differ by 8% of the gap. These results aren't independent: the hybrids start from r²SCAN's structures and spins, or from each other's, and try no other charge, and r²SCAN takes HSE06's band edges.", "formation_energy_from_the_elements_in_mid_gap": {"about": "The guest comes from its element at 0 K, and any atom that it replaces returns to its own, so no compound limits their chemical potentials. The Fermi level is in the middle of HSE06's gap, and each method has its own lowest charge there. The elements have r²SCAN's structures and magnetic orders in each method, but for weak moments and moves worth under 0.05 eV, and any change that r²SCAN found in a larger supercell is added in each. Unless it's noted otherwise, the r²SCAN and rev-vdW-DF2 values are VASP's, shifted by our DFT code's difference from it on single points in r²SCAN. The HSE06 value comes from the same code and supercells as its levels, with no dispersion forces. The rev-vdW-DF2 value comes from single points in VASP on r²SCAN's structures and spins, at each charge within 0.5 eV of the lowest in r²SCAN. HSE06's and rev-vdW-DF2's formation energies haven't been checked against measurements. HSE06's value rests on elemental Ru and Zr, and a hybrid is poorly suited to a metal with partly filled d bands.", "r²SCAN": {"program": "VASP, shifted towards our DFT code", "charge": 0, "energy_eV": 7.94}, "HSE06": {"program": "our DFT code", "charge": 0, "energy_eV": 7.8, "by_charge_with_fermi_level_at_valence_band_top_eV": {"+3": 5.64, "+2": 5.9, "+1": 6.25, "0": 7.8, "−1": 9.86, "−2": 12.21}}, "rev-vdW-DF2": {"program": "VASP, shifted towards our DFT code", "charge": 0, "energy_eV": 7.86}, "agreement": {"on_the_sign": "they agree", "spread_eV": 0.14, "spread_as_percent_of_the_mean_size": 2}}, "explaining_quantities": {"about": "These are for the first supercell, and the charges that came out stable, except those whose energy is only an estimate. Each functional relaxes from the last one's structure, and stops once it's predicted to gain under 8 meV more (16 in r²SCAN, after its first step), so distances may be a few hundredths of an Å off its own minimum, or still the last one's. One k-point can split bonds that should be equal, by as much as 6% for a soft centre in a narrow gap, and so a splitting of that size doesn't show a real distortion. A guest's move off its site may be false too. Orbitals are Kohn–Sham ones at the supercell's one k-point, which misses the band edges, and count from that functional's own valence-band top with no correction for the cell's charge, so they aren't transition levels. The nearest atoms needn't all be bonded.", "host_band_edges_on_r²SCAN's_structure_with_the_mean_potentials_aligned": {"r²SCAN": {"valence_band_top_eV": 0.0, "conduction_band_bottom_eV": 2.99}, "HSE06": {"valence_band_top_eV": -0.43, "conduction_band_bottom_eV": 3.45}}, "host_static_permittivity_in_r²SCAN_principal_values": [30.0, 177.4, 177.4], "r²SCAN": {"moments_and_shares": "within VASP's atomic spheres", "nearest_atoms_of_the_replaced_atom_Å": {"O": [2.02, 2.02, 2.02, 2.19, 2.19, 2.2]}, "by_charge": {"+4": {"nearest_atoms_Å": {"O": [1.82, 1.84, 1.84, 1.93, 1.97, 1.97]}, "guest_off_its_site_Å": 0.2, "largest_move_of_a_host_atom_Å": 0.42, "the_cell's_moment_μB": 0, "highest_filled_orbital": {"eV": -0.06, "percent_on_the_guest": 1}, "lowest_empty_orbital": {"eV": 0.57, "percent_on_the_guest": 45}}, "+3": {"nearest_atoms_Å": {"O": [1.82, 1.84, 1.87, 1.95, 2.02, 2.03]}, "guest_off_its_site_Å": 0.17, "largest_move_of_a_host_atom_Å": 0.4, "the_cell's_moment_μB": 1, "moment_on_the_guest_μB": 0.77, "highest_filled_orbital": {"eV": 0.16, "percent_on_the_guest": 34}, "lowest_empty_orbital": {"eV": 0.47, "percent_on_the_guest": 40}}, "+2": {"nearest_atoms_Å": {"O": [1.84, 1.85, 1.88, 2.03, 2.03, 2.04]}, "guest_off_its_site_Å": 0.15, "largest_move_of_a_host_atom_Å": 0.27, "the_cell's_moment_μB": 2, "moment_on_the_guest_μB": 1.39, "highest_filled_orbital": {"eV": 0.13, "percent_on_the_guest": 38}, "lowest_empty_orbital": {"eV": 0.4, "percent_on_the_guest": 41}}, "+1": {"nearest_atoms_Å": {"O": [1.91, 1.91, 1.92, 2.02, 2.03, 2.03]}, "guest_off_its_site_Å": 0.14, "largest_move_of_a_host_atom_Å": 0.69, "the_cell's_moment_μB": 3, "moment_on_the_guest_μB": 1.98, "highest_filled_orbital": {"eV": 0.12, "percent_on_the_guest": 31}, "lowest_empty_orbital": {"eV": 1.62, "percent_on_the_guest": 66}}, "0": {"nearest_atoms_Å": {"O": [1.91, 2.0, 2.0, 2.02, 2.06, 2.07]}, "guest_off_its_site_Å": 0.16, "largest_move_of_a_host_atom_Å": 0.76, "the_cell's_moment_μB": 2, "moment_on_the_guest_μB": 1.46, "highest_filled_orbital": {"eV": 1.35, "percent_on_the_guest": 68}, "lowest_empty_orbital": {"eV": 2.03, "percent_on_the_guest": 69}}, "-1": {"nearest_atoms_Å": {"O": [2.0, 2.0, 2.08, 2.08, 2.11, 2.11]}, "guest_off_its_site_Å": 0.16, "largest_move_of_a_host_atom_Å": 0.39, "the_cell's_moment_μB": 1, "moment_on_the_guest_μB": 0.81, "highest_filled_orbital": {"eV": 1.59, "percent_on_the_guest": 72}, "lowest_empty_orbital": {"eV": 2.36, "percent_on_the_guest": 72}}, "-2": {"nearest_atoms_Å": {"O": [2.09, 2.09, 2.1, 2.11, 2.11, 2.12]}, "guest_off_its_site_Å": 0.21, "largest_move_of_a_host_atom_Å": 0.46, "the_cell's_moment_μB": 0, "highest_filled_orbital": {"eV": 1.81, "percent_on_the_guest": 75}, "lowest_empty_orbital": {"eV": 3.19, "percent_on_the_guest": 2}}, "-4": {"nearest_atoms_Å": {"O": [2.1, 2.12, 2.13, 2.14, 2.72], "Pb": [2.72]}, "guest_off_its_site_Å": 0.74, "largest_move_of_a_host_atom_Å": 0.88, "the_cell's_moment_μB": 0, "highest_filled_orbital": {"eV": 2.41, "percent_on_the_guest": 76}, "lowest_empty_orbital": {"eV": 3.15, "percent_on_the_guest": 5}}}}, "HSE06": {"moments_and_shares": "Hirshfeld's and Voronoi's, in our DFT code", "nearest_atoms_of_the_replaced_atom_Å": {"O": [2.0, 2.01, 2.01, 2.21, 2.21, 2.22]}, "by_charge": {"+3": {"nearest_atoms_Å": {"O": [1.74, 1.78, 1.78, 1.78, 2.16, 2.17]}, "guest_off_its_site_Å": 0.15, "largest_move_of_a_host_atom_Å": 0.46, "the_cell's_moment_μB": 1, "moment_on_the_guest_μB": 0.57, "highest_filled_orbital": {"eV": -0.21, "percent_on_the_guest": 0}, "lowest_empty_orbital": {"eV": 1.34, "percent_on_the_guest": 40}}, "+2": {"nearest_atoms_Å": {"O": [1.79, 1.8, 1.85, 2.03, 2.03, 2.07]}, "guest_off_its_site_Å": 0.17, "largest_move_of_a_host_atom_Å": 0.32, "the_cell's_moment_μB": 2, "moment_on_the_guest_μB": 1.28, "highest_filled_orbital": {"eV": -0.08, "percent_on_the_guest": 11}, "lowest_empty_orbital": {"eV": 1.12, "percent_on_the_guest": 40}}, "+1": {"nearest_atoms_Å": {"O": [1.87, 1.87, 1.91, 2.01, 2.05, 2.05]}, "guest_off_its_site_Å": 0.16, "largest_move_of_a_host_atom_Å": 0.71, "the_cell's_moment_μB": 3, "moment_on_the_guest_μB": 1.96, "highest_filled_orbital": {"eV": -0.05, "percent_on_the_guest": 10}, "lowest_empty_orbital": {"eV": 2.47, "percent_on_the_guest": 56}}, "0": {"nearest_atoms_Å": {"O": [1.87, 1.98, 2.0, 2.04, 2.07, 2.07]}, "guest_off_its_site_Å": 0.18, "largest_move_of_a_host_atom_Å": 0.78, "the_cell's_moment_μB": 2, "moment_on_the_guest_μB": 1.44, "highest_filled_orbital": {"eV": 0.79, "percent_on_the_guest": 52}, "lowest_empty_orbital": {"eV": 3.0, "percent_on_the_guest": 58}}, "-1": {"nearest_atoms_Å": {"O": [1.99, 1.99, 2.08, 2.09, 2.11, 2.13]}, "guest_off_its_site_Å": 0.19, "largest_move_of_a_host_atom_Å": 0.41, "the_cell's_moment_μB": 1, "moment_on_the_guest_μB": 0.79, "highest_filled_orbital": {"eV": 1.16, "percent_on_the_guest": 59}, "lowest_empty_orbital": {"eV": 3.48, "percent_on_the_guest": 59}}, "-2": {"nearest_atoms_Å": {"O": [2.09, 2.11, 2.12, 2.12, 2.13, 2.14]}, "guest_off_its_site_Å": 0.22, "largest_move_of_a_host_atom_Å": 0.49, "the_cell's_moment_μB": 0, "highest_filled_orbital": {"eV": 1.53, "percent_on_the_guest": 66}, "lowest_empty_orbital": {"eV": 4.15, "percent_on_the_guest": 2}}}}, "DD-RSH-CAM": {"moments_and_shares": "Hirshfeld's and Voronoi's, in our DFT code", "nearest_atoms_of_the_replaced_atom_Å": {"O": [2.0, 2.0, 2.01, 2.22, 2.22, 2.23]}, "by_charge": {"+4": {"nearest_atoms_Å": {"O": [1.71, 1.76, 1.86, 1.87, 2.04, 2.17]}, "guest_off_its_site_Å": 0.27, "largest_move_of_a_host_atom_Å": 0.57, "the_cell's_moment_μB": 0, "moment_on_the_guest_μB": -0.42, "highest_filled_orbital": {"eV": -0.1, "percent_on_the_guest": 3}, "lowest_empty_orbital": {"eV": 2.06, "percent_on_the_guest": 34}}, "+2": {"nearest_atoms_Å": {"O": [1.82, 1.82, 1.9, 1.98, 2.05, 2.07]}, "guest_off_its_site_Å": 0.25, "largest_move_of_a_host_atom_Å": 0.31, "the_cell's_moment_μB": 2, "moment_on_the_guest_μB": 1.84, "highest_filled_orbital": {"eV": -0.16, "percent_on_the_guest": 1}, "lowest_empty_orbital": {"eV": 2.04, "percent_on_the_guest": 10}}, "+1": {"nearest_atoms_Å": {"O": [1.85, 1.86, 1.9, 2.0, 2.05, 2.05]}, "guest_off_its_site_Å": 0.19, "largest_move_of_a_host_atom_Å": 0.73, "the_cell's_moment_μB": 3, "moment_on_the_guest_μB": 2.06, "highest_filled_orbital": {"eV": -0.1, "percent_on_the_guest": 3}, "lowest_empty_orbital": {"eV": 3.15, "percent_on_the_guest": 56}}, "0": {"nearest_atoms_Å": {"O": [1.86, 1.98, 1.99, 2.04, 2.07, 2.07]}, "guest_off_its_site_Å": 0.2, "largest_move_of_a_host_atom_Å": 0.82, "the_cell's_moment_μB": 2, "moment_on_the_guest_μB": 1.5, "highest_filled_orbital": {"eV": 0.49, "percent_on_the_guest": 46}, "lowest_empty_orbital": {"eV": 3.7, "percent_on_the_guest": 58}}, "-1": {"nearest_atoms_Å": {"O": [1.98, 1.99, 2.09, 2.1, 2.11, 2.14]}, "guest_off_its_site_Å": 0.19, "largest_move_of_a_host_atom_Å": 0.42, "the_cell's_moment_μB": 1, "moment_on_the_guest_μB": 0.81, "highest_filled_orbital": {"eV": 0.87, "percent_on_the_guest": 55}, "lowest_empty_orbital": {"eV": 4.23, "percent_on_the_guest": 58}}, "-2": {"nearest_atoms_Å": {"O": [2.11, 2.12, 2.13, 2.13, 2.14, 2.15]}, "guest_off_its_site_Å": 0.23, "largest_move_of_a_host_atom_Å": 0.51, "the_cell's_moment_μB": 0, "highest_filled_orbital": {"eV": 1.16, "percent_on_the_guest": 66}, "lowest_empty_orbital": {"eV": 4.8, "percent_on_the_guest": 1}}, "-4": {"nearest_atoms_Å": {"O": [2.12, 2.14, 2.16, 2.2], "Pb": [2.68, 2.71]}, "guest_off_its_site_Å": 0.78, "largest_move_of_a_host_atom_Å": 0.93, "the_cell's_moment_μB": 0, "highest_filled_orbital": {"eV": 1.85, "percent_on_the_guest": 64}, "lowest_empty_orbital": {"eV": 4.72, "percent_on_the_guest": 8}}}}}, "structure": {"host": {"relaxed_in": "r²SCAN", "relaxed_by": "our DFT code", "cell": {"a": 5.734, "c": 14.243}, "sites": [["Pb", "3a", 0, 0, 0], ["Pb", "3a", 0, 0, 0.4975], ["Zr", "3a", 0, 0, 0.7297], ["Ti", "3a", 0, 0, 0.2297], ["O", "9b", 0.1667, 0.8333, 0.2936], ["O", "9b", 0.1768, 0.8232, 0.7988]], "starting_structure": "a calculated one from the Materials Project"}, "defect_in_r²SCAN": {"supercell_vectors_Å": [[5.734, -6.621, -4.748], [-2.867, 8.276, -4.748], [5.734, 6.621, 4.748]], "the_16_nearest_atoms_from_the_guest_by_charge_Å": {"+4": [["O", 0.25, 1.52, 0.97], ["O", 1.19, -1.0, 0.99], ["O", -1.44, -0.56, 1.0], ["O", 1.42, 0.53, -1.2], ["O", -1.23, 0.97, -1.18], ["O", -0.29, -1.52, -1.21], ["Pb", -0.06, 0.0, -3.2], ["Pb", -2.82, -1.67, -0.77], ["Pb", 2.88, -1.59, -0.75], ["Pb", -0.12, 3.32, -0.81], ["Pb", -2.81, 1.64, 1.58], ["Pb", 2.85, 1.63, 1.58], ["Pb", -0.01, -3.29, 1.6], ["Pb", -0.11, -0.04, 3.9], ["Ti", 0.02, -3.4, -2.24], ["Ti", -2.96, 1.68, -2.24]], "+3": [["O", -1.41, -0.64, 0.96], ["O", 0.24, 1.53, 0.98], ["O", 1.24, -0.99, 0.98], ["O", 1.39, 0.61, -1.22], ["O", -0.24, -1.55, -1.26], ["O", -1.32, 0.97, -1.2], ["Pb", -0.11, 0.0, -3.22], ["Pb", 2.84, -1.61, -0.78], ["Pb", -0.11, 3.28, -0.81], ["Pb", -2.86, -1.67, -0.79], ["Pb", 2.82, 1.62, 1.58], ["Pb", -0.03, -3.26, 1.59], ["Pb", -2.88, 1.68, 1.57], ["Pb", -0.1, -0.04, 3.9], ["Ti", -0.02, -3.35, -2.24], ["Ti", -2.93, 1.67, -2.21]], "+2": [["O", 1.32, -0.83, 0.98], ["O", -0.03, 1.57, 0.98], ["O", -1.35, -0.84, 0.99], ["O", -0.03, -1.56, -1.29], ["O", -1.39, 0.81, -1.24], ["O", 1.39, 0.83, -1.25], ["Pb", -0.01, -0.04, -3.23], ["Pb", -2.81, -1.61, -0.79], ["Pb", 0.0, 3.26, -0.78], ["Pb", 2.89, -1.63, -0.81], ["Pb", 0.02, -3.18, 1.59], ["Pb", -2.77, 1.64, 1.56], ["Pb", 2.89, 1.67, 1.58], ["Pb", 0.01, 0.02, 3.92], ["Ti", 2.87, 1.64, -2.23], ["Ti", 0.03, -3.32, -2.25]], "+1": [["O", 1.32, -0.83, 1.1], ["O", -0.07, 1.54, 1.13], ["O", 1.32, 0.78, -1.16], ["O", -1.45, -0.84, 1.12], ["O", 0.0, -1.63, -1.21], ["O", -1.44, 0.82, -1.18], ["Pb", -2.7, -1.52, -0.89], ["Pb", 2.95, -1.3, -0.95], ["Pb", 0.36, 3.22, -0.94], ["Pb", 0.33, 0.18, -3.36], ["Pb", 0.37, 0.19, 3.37], ["Pb", -2.56, 1.85, 1.37], ["Pb", 0.34, -3.15, 1.38], ["Pb", 3.16, 1.85, 1.38], ["Ti", 0.16, -3.23, -2.29], ["Ti", -2.71, 1.74, -2.3]], "0": [["O", 1.31, -0.83, 1.12], ["O", -0.06, 1.62, 1.17], ["O", 1.37, 0.82, -1.2], ["O", -1.42, 0.84, -1.17], ["O", 0.06, -1.64, -1.24], ["O", -1.48, -0.81, 1.2], ["Pb", -2.68, -1.52, -0.85], ["Pb", 0.39, 3.14, -0.88], ["Pb", 2.91, -1.25, -0.95], ["Pb", 0.36, 0.22, 3.31], ["Pb", 0.36, 0.2, -3.32], ["Pb", -2.49, 1.85, 1.39], ["Pb", 0.37, -3.13, 1.4], ["Ti", 0.17, -3.21, -2.27], ["Ti", -2.7, 1.76, -2.29], ["Pb", 3.19, 1.87, 1.4]], "-1": [["O", -0.09, 1.67, 1.1], ["O", 1.4, -0.92, 1.09], ["O", -1.45, 0.83, -1.23], ["O", -0.04, -1.66, -1.25], ["O", -1.51, -0.87, 1.19], ["O", 1.49, 0.84, -1.24], ["Pb", 0.15, -0.02, -3.21], ["Pb", -2.76, -1.54, -0.77], ["Pb", 0.07, 3.18, -0.73], ["Pb", 0.1, -2.93, 1.47], ["Pb", 2.82, -1.54, -0.74], ["Pb", -2.53, 1.6, 1.49], ["Pb", 2.86, 1.63, 1.57], ["Pb", 0.1, 0.11, 3.92], ["Ti", -2.79, 1.7, -2.22], ["Ti", 0.06, -3.31, -2.23]], "-2": [["O", 1.5, 0.87, -1.17], ["O", -0.03, 1.71, 1.2], ["O", -1.53, 0.86, -1.14], ["O", -1.5, -0.85, 1.21], ["O", -0.05, -1.75, -1.18], ["O", 1.48, -0.9, 1.21], ["Pb", -0.02, -0.22, -3.1], ["Pb", -0.02, 3.16, -0.66], ["Pb", -0.07, -2.86, 1.49], ["Pb", -2.79, -1.52, -0.68], ["Pb", 2.79, -1.59, -0.69], ["Pb", -2.53, 1.49, 1.54], ["Pb", 2.53, 1.52, 1.56], ["Ti", 2.82, 1.63, -2.18], ["Ti", -2.85, 1.69, -2.16], ["Ti", -0.01, -3.37, -2.18]], "-4": [["O", -1.16, 0.24, 1.73], ["O", 0.85, -1.02, -1.66], ["O", -1.21, 1.21, -1.27], ["O", 1.87, -0.31, 1.0], ["O", 0.45, 2.48, 1.02], ["Pb", -2.22, -1.2, -1.02], ["Pb", 0.19, -2.5, 1.1], ["O", 1.9, 1.64, -1.45], ["Pb", -2.1, 2.31, 1.21], ["Pb", 0.69, 0.6, -3.27], ["Pb", 3.16, -1.09, -0.95], ["Pb", 2.86, 1.81, 1.11], ["Ti", -2.44, -0.93, 2.46], ["O", -2.41, -2.61, 1.04], ["O", -0.87, -3.4, -1.24], ["Ti", 0.53, -2.75, -2.49]]}}}, "notes": {"on all the methods": ["Charges from +4 to −4 were calculated, in a supercell of 60 atoms whose images lie 10.0 Å apart. There, at one mean-value k-point, away from Γ, VASP relaxed 155 defect structures with PBEsol, and then, with r²SCAN, the best at each charge that the defect held. A relaxation stops, often at its first step in the second functional, once it is predicted to gain under 4 meV more in the first or 8 meV in the second (16 after its first step), and that gain is counted. One that runs out of steps may have up to 50 meV left. The size correction (after Kumagai and Oba) uses a static permittivity of 30 to 177 by axis. Of the structures in PBEsol, 84 began from random distortions, at charges of +4, +3, +2, +1, 0, −1, −2, −3 and −4, and 20 of these came to no usable end. Where PBEsol left other forms near the best there, the lowest few were relaxed in r²SCAN too. Last, eight in PBEsol began from the best structure of a nearby charge. That stage found no clearly lower state that is counted. Since the first supercell's size can decide between close structures, seven more of them, at charges of +4, +3, +2, +1, 0 and −1, were relaxed in r²SCAN in a larger one too. For the charge −1 such a structure lies 0.17 eV (4% of HSE06's gap) below the earlier choice there, and about level with it in the first supercell. It takes that one's place in both cells. A structure that was replaced didn't go on to the hybrids, in which it could be the lower.", "Only the nearest neighbours are listed, so longer bonds may be left out.", "Every value leaves out spin–orbit coupling, which in r²SCAN narrows the host's gap by 0.03 eV (1%).", "The host was relaxed with its symmetry kept. On a coarser k-mesh that both codes took, VASP's gap with the supercell's PAW files differs from our DFT code's in HSE06 by −0.056 eV (−1.4%), and in DD-RSH-CAM by +0.013 eV (+0.3%). The conduction-band bottom is set by our DFT code's gap, so depths below it from VASP's cells would change by as much against VASP's own.", "DD-RSH-CAM's share of exact exchange comes from the electronic permittivity in r²SCAN, and wasn't made self-consistent. Fitted to the screening in the random-phase approximation on r²SCAN's bands, its inverse range is 1.40 Å⁻¹.", "The search can still miss a lower structure. In 91 settled defects of a random sample, twelve further random starting structures at each charge that they held lowered the least energy at some Fermi level by over 0.1 eV in 11, in r²SCAN's first supercell. The median of those falls was 0.4 eV (17% of the gap), and the largest 1.9 eV. Counting unstable charges too, 27 of 424 states fell by over 0.1 eV. This record's values include no such further random structures.", "To scale any error here, 0.1 eV is 2.6% of this crystal's gap in HSE06. The tests and other runs of ours that the methods' notes cite mostly used earlier builds of the programs."], "on r²SCAN": ["Aligned by the mean electrostatic potential, HSE06's valence-band top lies 0.43 eV below r²SCAN's, and its conduction-band bottom 0.46 eV above r²SCAN's, whose gap is 2.99 eV with the supercell's settings. Unless it is said below, a deep level stays put while those edges move, so its depth changes by that edge's shift.", "With r²SCAN, VASP also relaxed the states that are stable or nearly so in a larger supercell, of 130 atoms whose images lie 12.8 Å apart, and corrected them likewise. That changed their energies by +0.65 eV at +4, +0.34 eV at +3, +0.16 eV at +2, +0.10 eV at +1, +0.03 eV at 0, −0.05 eV at −1, −0.19 eV at −2 and 0.00 eV at −4. One more state was run in that cell, but at a charge of −3, a carrier that was held in the first cell didn't stay localised there by our test, which can be too strict, so its energy is less sure. The results include those changes, while the structures and the relaxation that follows a capture are the first cell's. Any other charge takes the change of the nearest one that was repeated, or of that one's earlier structure where the larger cell chose another. Counting from the valence-band top, and with the structures that the larger cell chose, the first cell alone gave (+4/+1) at 0.70 eV; (+1/0) at 1.89 eV; (0/−1) at 2.24 eV; (−1/−2) at 2.52 eV; (−2/−4) at 3.77 eV. A still larger cell might move (+4/+3), (+3/+2) and (−1/−2) by up to as much again, either way.", "The level (−2/−4) takes more than one electron at once (negative U), and there the charge −3 lies 0.30 eV higher.", "At a charge of −2, it has 6 O at 2.09 to 2.12 Å, where Zr had 6 O at 2.01 to 2.21 Å. At a charge of −1, with one unpaired electron and 78% of the atoms' spin on one Ru, it has 6 O at 2.00 to 2.11 Å, where Zr had 6 O at 2.01 to 2.21 Å. At a charge of 0, with two unpaired electrons and 76% of the atoms' spin on one Ru, it has 6 O at 1.91 to 2.07 Å, where Zr had 6 O at 2.01 to 2.21 Å, and one Pb atom has moved 0.8 Å towards the defect's site. At a charge of −4, it has 4 O at 2.10 to 2.14 Å, where Zr had 6 O at 2.01 to 2.21 Å (of which 2 O are now 2.72 to 2.90 Å away), and lies 0.7 Å off the site, and one O atom has moved 0.9 Å off its site. At a charge of +1, with three unpaired electrons and 71% of the atoms' spin on one Ru, it has 6 O at 1.91 to 2.03 Å, where Zr had 6 O at 2.01 to 2.21 Å.", "These energies put the crystal 31 meV per atom above its competing phases of other formulas, so it is taken as level with them, which narrows the chemical potentials' range or fixes them.", "At a charge of +1 the defect can capture an electron from the conduction-band bottom, which frees 2.06 eV. The atoms then move, by 2.5 amu^½ Å in mass-weighted distance, and give 0.62 eV to phonons, so the emission peaks at 1.44 eV. Of that relaxation, 0.30 eV is the correction for the cell's size, mostly for the ions' polarisation beyond it. The motion and its forces are only those within the cell. By the forces that set off that motion, the phonons' mean energy is 69 meV, and so the Huang–Rhys factor is 9.0. That makes the band 0.49 eV wide at half its height in the cold, and 0.53 eV at 300 K. The two states' parabolas cross 0.83 eV up, which is the classical barrier to capture without light. Any error in HSE06's gap passes into these energies. Stiff modes rule the phonons' mean energy, so the Huang–Rhys factor is a lower bound. This isn't the light of a transition within Ru's own d or f shells, which wasn't calculated. The electron is taken from its band's edge, though by this method it first traps itself in this crystal, by 0.39 eV, which would lower the zero-phonon line by as much. In our tests of an earlier version of this method in GaN, emission peaks were 0.15 to 0.9 eV too low, or 4 to 26% of its gap.", "Where Ru has a partly filled d or f shell, its levels are less sure, since r²SCAN misplaces such a shell. That near the conduction-band bottom, and at so high a charge, (−2/−4) may not lie in the gap at all, given the error of the correction for the cell's size.", "O₂ is taken as no richer than at 1000 K and 1 bar, and all else is at 0 K. With the Fermi level less than 1.46 eV above the valence-band top, or less than 1.43 eV below the conduction-band bottom, its energy is below zero, so it would form until it had pushed the Fermi level back.", "The level (−2/−4) lies inside r²SCAN's own conduction band, and would leave the gap if it moved with that edge to HSE06's. By this method, the last electron at a charge of −4 is bound hardly more deeply, if at all, than one that traps itself in the perfect crystal, which gains 0.39 eV with its self-interaction avoided. So it may belong or pass to the host, and that charge may not be stable. The charges +3, +2 and −1 are stable by 0.11 eV at most, which is within this method's error, so they may not all be stable. Its structure at a charge of +4, +3 and +2 isn't described here, and may differ by bonds that are broken or made. In such a compound of Pb and Ti, HSE06's gap may be too wide as well as too narrow, and the levels' depths err with it. The edges' error also passes into the formation energies of charged states, and of those with a shallow or localised carrier.", "The chemical potentials rest on energies at 0 K in r²SCAN, by our DFT code, of the elements, the host and any competing phases, each relaxed within its symmetry and searched for lower magnetic states in small cells. Those phases were picked from lists of known and predicted crystals by earlier calculations and learned potentials' estimates, so one may have been missed. Unmeasured cells that seem to be only the host with a little of the guest weren't counted.", "The potentials depend on a compound of which our lists have no measured structure. If it isn't really so stable, the defect would usually cost less."], "on HSE06": ["Our DFT code then relaxed the perfect cell and twelve of the defect's structures in HSE06, on the same lattice. The perfect cell's atoms moved by up to 0.04 Å, which gained 0.07 eV, and the defect's structures were given the same moves beforehand. The valence-band top and the gap of 3.92 eV are HSE06's by our DFT code for the crystal's own cell, whose atoms were relaxed likewise, but on a k-mesh and with its symmetry kept. That widened the gap by 0.04 eV.", "At each structure's end our DFT code searched for a lower electronic state, with the net spin free. The atoms were held in that search, so it can miss a state that is lower only once they have moved. For the states that count it found none more than 0.03 eV lower.", "At a charge of +4 the defect was also relaxed from the structure and spin that it has in DD-RSH-CAM, which gave no clearly lower state that it holds tightly. At a charge of +3 the defect was also relaxed from the structure and spin that it has in DD-RSH-CAM, which gave no clearly lower state that it holds tightly.", "With r²SCAN, VASP also relaxed the states that are stable or nearly so in a larger supercell, of 130 atoms whose images lie 12.8 Å apart, and corrected them likewise. That changed their energies by +0.65 eV at +4, +0.34 eV at +3, +0.16 eV at +2, +0.10 eV at +1, +0.03 eV at 0, −0.05 eV at −1, −0.19 eV at −2 and 0.00 eV at −4. One more state was run in that cell, but at a charge of −3, a carrier that was held in the first cell didn't stay localised there by our test, which can be too strict, so its energy is less sure. HSE06 wasn't run in that cell, and its energies at those charges are given the same changes. A still larger cell might move a level by up to as much again, either way. Any other charge takes the change of the nearest one that was repeated, or of that one's earlier structure where the larger cell chose another.", "As the Fermi level rises through the gap, the defect's charge goes from +3 to +2, then +1, then 0, then −1, then −2. (+3/+2) lies 0.25 eV above the valence-band top and 3.67 eV below the conduction-band bottom. (+2/+1) lies 0.35 eV above the valence-band top and 3.57 eV below the conduction-band bottom. (+1/0) lies 1.55 eV above the valence-band top and 2.37 eV below the conduction-band bottom. (0/−1) lies 2.05 eV above the valence-band top and 1.86 eV below the conduction-band bottom. (−1/−2) lies 2.35 eV above the valence-band top and 1.57 eV below the conduction-band bottom.", "Counting from the valence-band top, the study from r²SCAN's energies, in HSE06's gap of 3.88 eV on r²SCAN's structure, has (+4/+3) at 0.46 eV; (+3/+2) at 0.51 eV; (+2/+1) at 0.59 eV; (+1/0) at 1.82 eV; (0/−1) at 2.17 eV; (−1/−2) at 2.38 eV; (−2/−4) at 3.86 eV.", "At a charge of −2, it has 6 O at 2.09 to 2.14 Å, where Zr had 6 O at 2.00 to 2.23 Å. At a charge of −1, with one unpaired electron and 77% of the atoms' spin on one Ru, it has 6 O at 1.99 to 2.13 Å, where Zr had 6 O at 2.00 to 2.23 Å. At a charge of 0, with two unpaired electrons and 72% of the atoms' spin on one Ru, it has 6 O at 1.87 to 2.07 Å, where Zr had 6 O at 2.00 to 2.23 Å, and one Pb atom has moved 0.8 Å towards the defect's site. At a charge of +1, with three unpaired electrons and 65% of the atoms' spin on one Ru, it has 6 O at 1.87 to 2.05 Å, where Zr had 6 O at 2.00 to 2.23 Å, and one Pb atom has moved 0.7 Å towards the defect's site. At a charge of +2, with two unpaired electrons and 64% of the atoms' spin on one Ru, it has 6 O at 1.79 to 2.07 Å, where Zr had 6 O at 2.00 to 2.23 Å.", "At a charge of −4 it can rearrange, but the best such structure that was found misses being stable by 0.16 eV where it comes nearest: it has 4 O at 2.10 to 2.16 Å, where Zr had 6 O at 2.00 to 2.23 Å (of which 2 O are now 2.78 to 2.96 Å away), and lies 0.8 Å off the site, and one O atom has moved 0.9 Å off its site.", "The defect's own relaxation in HSE06 gained 0.20 eV at +4, 0.43 eV at +3, 0.08 eV at +2, 0.07 eV at +1, 0.07 eV at 0, 0.03 eV at −1, 0.07 eV at −2, 0.07 eV at −3 and 0.09 eV at −4.", "At a charge of −1 the defect can capture a hole from the valence-band top, which frees 2.05 eV. The atoms then move, by 13.8 amu^½ Å in mass-weighted distance, and give 0.89 eV to phonons, so the emission peaks at 1.17 eV. Of that relaxation, 0.32 eV is the correction for the cell's size, mostly for the ions' polarisation beyond it. The motion and its forces are only those within the cell. By the forces that set off that motion, the phonons' mean energy is 68 meV. That makes the band 0.58 eV wide at half its height in the cold, and 0.62 eV at 300 K. The two states' parabolas cross 0.38 eV up, which is the classical barrier to capture without light. Any error in HSE06's gap passes into these energies. Stiff modes rule the phonons' mean energy, and far softer ones the atoms' motion, so that Huang–Rhys factor can't be trusted. This isn't the light of a transition within Ru's own d or f shells, which wasn't calculated. This hybrid's light, as it's calculated here, wasn't checked against measurement.", "Where Ru has a partly filled d or f shell, its levels are less sure, since its starting structures and spins come from semilocal functionals, and a hybrid too can misplace such a shell. That near the valence-band top, and at so high a charge, (+3/+2) may not lie in the gap at all, given the error of the correction for the cell's size.", "The charge +2 is stable by only 0.05 eV, which is within this method's error, so it may not be stable at all. In such a compound of Pb and Ti, HSE06's gap may be too wide as well as too narrow, and the levels' depths err with it."], "on DD-RSH-CAM": ["Our DFT code then relaxed the perfect cell and twelve of the defect's structures in DD-RSH-CAM, on the same lattice. The perfect cell's atoms moved by up to 0.06 Å, which gained 0.17 eV, and the defect's structures were given the same moves beforehand. The valence-band top and the gap of 4.42 eV are DD-RSH-CAM's by our DFT code for the crystal's own cell, whose atoms were relaxed likewise, but on a k-mesh and with its symmetry kept. That widened the gap by 0.05 eV. DD-RSH-CAM's share of exact exchange falls from 100% at short range to 16% at long range, which is the inverse of the crystal's electronic permittivity, and is half way between at 0.3 Å. Where a band edge is made of d levels whose shell isn't full, DD-RSH-CAM's gap can be far too wide: by 1 to 3 eV in the monoxides from MnO to NiO (Liu et al., 2020, J. Phys.: Condens. Matter 32, 015502). In our tests it is 0.7 eV too wide in TiO₂, whose shell is empty, and in LiCoO₂, whose cobalt has no moment, it is 6.5 eV where HSE06 gives 4.2.", "At each structure's end our DFT code searched for a lower electronic state, with the net spin free. The atoms were held in that search, so it can miss a state that is lower only once they have moved. At a charge of +4 the state that counts is that search's, with opposed moments and no net spin, and lies 0.58 eV below the state with no net spin from which the search began, which is part of its gain on relaxing.", "At a charge of +4 the defect was also relaxed from the structure and spin that it has in HSE06, which gave no clearly lower state that it holds tightly. At a charge of +3 the defect was also relaxed from the structure and spin that it has in HSE06, which gave the state that counts, whose gain on relaxing is from there.", "With r²SCAN, VASP also relaxed the states that are stable or nearly so in a larger supercell, of 130 atoms whose images lie 12.8 Å apart, and corrected them likewise. That changed their energies by +0.65 eV at +4, +0.34 eV at +3, +0.16 eV at +2, +0.10 eV at +1, +0.03 eV at 0, −0.05 eV at −1, −0.19 eV at −2 and 0.00 eV at −4. One more state was run in that cell, but at a charge of −3, a carrier that was held in the first cell didn't stay localised there by our test, which can be too strict, so its energy is less sure. DD-RSH-CAM wasn't run in that cell, and its energies at those charges are given the same changes. A still larger cell might move a level by up to as much again, either way. Any other charge takes the change of the nearest one that was repeated, or of that one's earlier structure where the larger cell chose another.", "As the Fermi level rises through the gap, the defect's charge goes from +4 to +2, then +1, then 0, then −1, then −2, then −4. (+4/+2) lies 0.13 eV above the valence-band top and 4.29 eV below the conduction-band bottom. It takes more than one electron at once, but there the charge +3 lies 0.04 eV higher, so near that a negative U isn't shown. (+2/+1) lies 0.41 eV above the valence-band top and 4.00 eV below the conduction-band bottom. (+1/0) lies 1.74 eV above the valence-band top and 2.68 eV below the conduction-band bottom. (0/−1) lies 2.23 eV above the valence-band top and 2.18 eV below the conduction-band bottom. (−1/−2) lies 2.50 eV above the valence-band top and 1.92 eV below the conduction-band bottom. (−2/−4) lies 4.40 eV above the valence-band top and 0.01 eV below the conduction-band bottom. It takes more than one electron at once (negative U), and there the charge −3 lies 0.31 eV higher.", "Counting from the valence-band top, the study from r²SCAN's energies, in HSE06's gap of 3.9 eV, has (+4/+3) at 0.46 eV; (+3/+2) at 0.51 eV; (+2/+1) at 0.59 eV; (+1/0) at 1.82 eV; (0/−1) at 2.17 eV; (−1/−2) at 2.38 eV; (−2/−4) at 3.86 eV. That puts (+4/+3) 3.42 eV, (+3/+2) 3.37 eV, (+2/+1) 3.28 eV, (+1/0) 2.06 eV, (0/−1) 1.71 eV, (−1/−2) 1.50 eV and (−2/−4) 0.02 eV below HSE06's conduction-band bottom.", "At a charge of −2, it has 6 O at 2.11 to 2.15 Å, where Zr had 6 O at 1.99 to 2.24 Å. At a charge of −1, with one unpaired electron and 78% of the atoms' spin on one Ru, it has 6 O at 1.98 to 2.14 Å, where Zr had 6 O at 1.99 to 2.24 Å. At a charge of 0, with two unpaired electrons and 75% of the atoms' spin on one Ru, it has 6 O at 1.86 to 2.07 Å, where Zr had 6 O at 1.99 to 2.24 Å, and one Pb atom has moved 0.8 Å towards the defect's site. At a charge of −4, it has 4 O at 2.12 to 2.20 Å, where Zr had 6 O at 1.99 to 2.24 Å (of which 2 O are now 2.81 to 3.00 Å away), and lies 0.8 Å off the site, and one O atom has moved 0.9 Å off its site. At a charge of +1, with three unpaired electrons and 69% of the atoms' spin on one Ru, it has 6 O at 1.85 to 2.05 Å, where Zr had 6 O at 1.99 to 2.24 Å, and one Pb atom has moved 0.7 Å towards the defect's site.", "The defect's own relaxation in DD-RSH-CAM gained 1.03 eV at +4, 0.05 eV at +3, 0.22 eV at +2, 0.16 eV at +1, 0.12 eV at 0, 0.06 eV at −1, 0.16 eV at −2, 0.21 eV at −3 and 0.19 eV at −4.", "At a charge of −1 the defect can capture a hole from the valence-band top, which frees 2.23 eV. The atoms then move, by 14.6 amu^½ Å in mass-weighted distance, and give 0.94 eV to phonons, so the emission peaks at 1.29 eV. Of that relaxation, 0.33 eV is the correction for the cell's size, mostly for the ions' polarisation beyond it. The motion and its forces are only those within the cell. By the forces that set off that motion, the phonons' mean energy is 69 meV. That makes the band 0.60 eV wide at half its height in the cold, and 0.64 eV at 300 K. The two states' parabolas cross 0.44 eV up, which is the classical barrier to capture without light. Any error in DD-RSH-CAM's gap passes into these energies. Stiff modes rule the phonons' mean energy, and far softer ones the atoms' motion, so that Huang–Rhys factor can't be trusted. This isn't the light of a transition within Ru's own d or f shells, which wasn't calculated. This hybrid's light, as it's calculated here, wasn't checked against measurement.", "Where Ru has a partly filled d or f shell, its levels are less sure, since its starting structures and spins come from semilocal functionals, and a hybrid too can misplace such a shell. That near the valence-band top, and at so high a charge, (+4/+2) may not lie in the gap at all, given the error of the correction for the cell's size. That near the conduction-band bottom, and at so high a charge, (−2/−4) may not lie in the gap at all, given the error of the correction for the cell's size.", "In the study in r²SCAN, the last electron at a charge of −4 is bound hardly more deeply, if at all, than one that traps itself in the perfect crystal, which gains 0.39 eV with its self-interaction avoided. So it may belong or pass to the host, and that charge may not be stable.", "The search can miss holes that are trapped on separate anions, and the hybrid was given a further start for them only where its notes say so, on one choice of atoms. So a state with several holes may lie lower than any here, by some tenths of an eV or more, which would move or add levels on the valence band's side."]}, "run_times": ["HSE06 single point, with a search for lower states, in our DFT code, 2 runs (60 atoms): 232 to 750 s each on 8 vCPUs (AMD EPYC).", "HSE06 relaxation, with a search for lower states, in our DFT code, 14 runs (60 atoms): 218 to 5,872 s each on 8 vCPUs (AMD EPYC, Intel Xeon).", "HSE06 band edges of the host in our DFT code (10 atoms): 26 s on 16 vCPUs (AMD EPYC).", "HSE06 relaxation of the host's own cell in our DFT code (10 atoms): 149 s on 8 vCPUs (Intel Xeon).", "HSE06 band edges of the host in our DFT code (10 atoms): 80 s on 8 vCPUs (Intel Xeon).", "DD-RSH-CAM single point, with a search for lower states, in our DFT code, 2 runs (60 atoms): 562 to 1,120 s each on 8 vCPUs (AMD EPYC).", "DD-RSH-CAM relaxation, with a search for lower states, in our DFT code, 14 runs (60 atoms): 348 to 14,127 s each on 8 vCPUs (AMD EPYC, Intel Xeon).", "DD-RSH-CAM band edges of the host in our DFT code (10 atoms): 46 s on 16 vCPUs (AMD EPYC).", "DD-RSH-CAM relaxation of the host's own cell in our DFT code (10 atoms): 126 s on 8 vCPUs (AMD EPYC).", "DD-RSH-CAM band edges of the host in our DFT code (10 atoms): 94 s on 8 vCPUs (AMD EPYC).", "HSE06 single point of a reference in our DFT code, 2 runs (2 atoms): 41 to 45 s each on 8 vCPUs (AMD EPYC).", "r²SCAN single point, with a search for lower states, in our DFT code, 9 runs (60 atoms): 42 to 139 s each on 8 vCPUs (AMD EPYC, Intel Xeon).", "r²SCAN single point of a reference in our DFT code, 2 runs (2 atoms): 8 to 10 s each on 8 vCPUs (AMD EPYC).", "G₀W₀ of the host in our DFT code (10 atoms): 34 s on 16 vCPUs (Intel Xeon).", "G₀W₀ of a doped supercell in our DFT code, 2 runs (60 atoms): 50 to 55 s each on 16 vCPUs (AMD EPYC)."]}